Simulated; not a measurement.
{"formula": "BaCuP", "space_group": "P2_13", "property": "orbital make-up of the electronic states", "method": {"name": "r²SCAN, with Löwdin's projections of the states", "program": "our DFT code", "known_error": "In our tests on 61 crystals, our DFT code and VASP agreed within 0.05 eV on a centre and 1 point on a share nine times in ten, but another choice of orbitals often changes a share by 10 to 60% of itself, and typically moves a centre by 0.1 eV, or by 0.3 for an early metal's d and 0.7 for a metal's p."}, "notes": ["Our DFT code projects the states on free atoms' orbitals, made orthogonal by Löwdin's method, and our own script averages over energy, so counts and shares are approximate.", "A shell's centre is the mean energy of the middle 80% of its filled states, over all its element's atoms, and its marks are the means around their 10% and 90% points. Its count includes its share of the bonds, so a formally empty shell has one too.", "Energies are from the valence-band top, and states are counted down to −12 eV, or −17 for Ba 5p and P 3p. A shell may have gaps between its marks, so its centre is a mean and needn't be a level. Weight in a distant band can pull a mark far out, and the centre too.", "The shares of the highest filled and the lowest empty state are means over any states that are degenerate with them. Those within 0.3 eV can differ, since a flatter band nearby can outweigh that state.", "The rest of the states lies in shells that aren't named, such as most elements' outer s, or in no orbital, as between the atoms. Most metals' empty p shells aren't projected on, so their neighbours' counts and shares take in part of that weight.", "The empty d shell of Ba is projected on for the shares, and not for the counts.", "The d shell of Ba is wide enough to take in part of the neighbours' states, so its weight in the filled states can be too high.", "These states are calculated without spin–orbit coupling, which would split Ba 5p."], "caution": "The crystal's structure or ground state is in some doubt; see the notes after the results.", "values": {"filled_shells": {"Ba 5p": {"electrons_per_atom": 6.0, "centre_eV": -13.53, "lower_mark_eV": -14.0, "upper_mark_eV": -12.5}, "Cu 3d": {"electrons_per_atom": 9.8, "centre_eV": -2.78, "lower_mark_eV": -3.7, "upper_mark_eV": -1.7}, "P 3p": {"electrons_per_atom": 4.7, "centre_eV": -2.54, "lower_mark_eV": -4.6, "upper_mark_eV": -0.4}}, "shares_within_0.3_eV_of_the_valence_band_top_percent": {"P 3p": 49, "Cu 3d": 26, "Ba 5d": 17, "the rest": 7}, "shares_within_0.3_eV_of_the_conduction_band_bottom_percent": {"Ba 5d": 55, "P 3p": 5, "Cu 3d": 2, "the rest": 38}, "shares_of_the_highest_filled_state_percent": {"P 3p": 59, "Cu 3d": 26, "Ba 5d": 8, "the rest": 7}, "shares_of_the_lowest_empty_state_percent": {"Ba 5d": 61, "P 3p": 2, "Cu 3d": 2, "the rest": 34}}, "structure": {"cell": {"a": 6.515}, "sites": [["Ba", "4a", 0.107, 0.107, 0.107], ["Cu", "4a", 0.3928, 0.3928, 0.3928], ["P", "4a", 0.828, 0.828, 0.828]], "relaxed_in": "r²SCAN", "starting_structure": "a calculated one from the Alexandria database"}, "ground_state": {"method": "r²SCAN", "program": "our DFT code", "energy_above_hull_meV_per_atom": 20, "magnetic_order": "none"}, "notes_on_the_results": {"notes": ["The highest energy at which Ba 5p holds most of the states is −13.15 eV, and the next band begins 2.30 eV above that.", "The remaining notes are on the crystal's structure and ground state.", "The crystal lies 20 meV per atom above another structure of this formula, one from the Materials Project in space group P6_3/mmc.", "At its size, the gap in r²SCAN is typically 20 to 40% too narrow, by our tests, and can be under half the real one."]}, "run_times": {"this_property": ["Our DFT code, r²SCAN single point with density of states, 2 runs (12 atoms, 4×4×4 k-mesh, 9×9×9 k-mesh for the density of states): 14 to 15 s each on 16 vCPUs (AMD EPYC).", "Of these, the runs added for the analysis of the shells (methods run: r²SCAN) used 4.0 vCPU-minutes.", "Of these, the runs added for the analysis of the band edges (methods run: r²SCAN) used 3.7 vCPU-minutes.", "A calculation may also rest on runs that weren't added for it."]}}